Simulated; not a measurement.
{"formula": "Sr2CaAsN", "space_group": "P4/mmm", "property": "electronic permittivity and Born charges", "method": {"name": "HSE06 perturbation theory, with the ions held, on the structure from r²SCAN+rVV10", "program": "dft", "known_error": "In our tests of HSE06 on 19 crystals without moments, the electronic permittivity was typically 2% from the measured one, and at worst 35% too low."}, "notes": ["The indices and the reflectance, at normal incidence, hold well below the gap and above the vibrations, and the polarisability is by Clausius and Mossotti's relation. A single permittivity is a mean over directions, and the single index and the reflectance follow from the mean electronic permittivity. The principal indices are listed lowest first, and the birefringence is their spread.", "Tensors have x along a and y in the plane of a and b, and a Born tensor is that of the atom at its site's listed position, with a row for each direction of the field.", "The structure's stability wasn't tested in HSE06."], "caution": "Some of these results are doubtful; see the notes after them.", "structure": {"cell": {"a": 5.068, "c": 4.749}, "sites": [["Sr", "2e", 0, 0.5, 0.5], ["Ca", "1a", 0, 0, 0], ["As", "1c", 0.5, 0.5, 0], ["N", "1b", 0, 0, 0.5]], "relaxed_in": "r²SCAN+rVV10", "starting_structure": "a calculated one from the Alexandria database"}, "values": {"electronic_permittivity": 7.61, "refractive_index": 2.76, "principal_refractive_indices": [2.646, 2.812, 2.812], "birefringence": 0.166, "reflectance_below_the_gap": 0.219, "electronic_polarisability_Å3_per_formula_unit": 20.0, "electronic_permittivity_tensor": [[7.91, 0, 0], [0, 7.91, 0], [0, 0, 7.0]], "born_charges_e": [{"site": "Sr", "mean": 2.4, "tensor": [[2.61, 0, 0], [0, 2.36, 0], [0, 0, 2.24]]}, {"site": "Ca", "mean": 2.63, "tensor": [[2.64, 0, 0], [0, 2.64, 0], [0, 0, 2.61]]}, {"site": "As", "mean": -3.24, "tensor": [[-3.35, 0, 0], [0, -3.35, 0], [0, 0, -3.02]]}, {"site": "N", "mean": -4.19, "tensor": [[-4.26, 0, 0], [0, -4.26, 0], [0, 0, -4.06]]}]}, "ground_state": {"method": "r²SCAN+rVV10", "program": "dft", "energy_above_hull_meV_per_atom": 34, "magnetic_order": "none"}, "notes_on_the_results": {"notes": ["Where the gap without exact exchange is narrow or closed, as it is here, HSE06's electronic permittivity can be far off.", "The remaining notes are on the crystal's structure and ground state.", "At its size, the gap in r²SCAN+rVV10 is typically 20 to 40% too narrow, by our tests, and can be under half the real one."]}, "run_times": {"this_property": ["HSE06 single point (5 atoms, 72 k-points): 12 s on 16 vCPUs (Intel Xeon).", "HSE06 DFPT permittivity and Born charges with their ground state (5 atoms, 72 k-points, 12×12×12 k-mesh for the field's response in a reduced basis, 14×14×14 k-mesh for the sum of the electric susceptibility, 3×3×3 k-mesh for the exact exchange in that response): 5.7 min on 16 vCPUs (AMD EPYC).", "Together these used 95 vCPU-minutes."]}}